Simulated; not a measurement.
{"formula": "ScPt2Sn", "space_group": "Fm-3m", "property": "Bader charges", "method": {"name": "r²SCAN, with Bader's analysis of the density", "program": "our DFT code", "known_error": "In our tests on over 100 crystals, our DFT code's and VASP's mean charges of an element differed by 0.01 e in the median, and by about 0.3 e at most, in perchlorates, where our DFT code's match a calculation with all the electrons."}, "notes": ["A Bader charge is not an oxidation state: in a salt it's usually smaller, and in an alloy it also counts how the atoms share the space.", "Our own script averages the atoms' charges, and gives any maximum of the density on a bond between two like atoms of a non-metal or metalloid to those atoms.", "Electrons between the atoms, as in an electride, count as an atom's unless the density has a maximum there.", "The values leave out spin–orbit coupling.", "The remaining notes are on the crystal's structure and ground state.", "A real form can lie above another if it is made at high pressure or temperature. DFT can also misrank two forms, as r²SCAN puts rutile above anatase, and hcp Co above bcc."], "caution": "The crystal's structure or ground state is in some doubt; see the notes after the results.", "structure": {"cell": {"a": 6.569}, "sites": [["Sc", "4a", 0, 0, 0], ["Pt", "8c", 0.25, 0.25, 0.25], ["Sn", "4b", 0.5, 0.5, 0.5]], "relaxed_in": "r²SCAN", "starting_structure": "a measured one from the Crystallography Open Database"}, "values": {"mean_charges_e": {"Sc": 1.68, "Pt": -1.2, "Sn": 0.71}, "mean_basin_volumes_Å3": {"Sc": 9.9, "Pt": 22.1, "Sn": 16.7}}, "ground_state": {"method": "r²SCAN", "program": "our DFT code", "energy_above_hull_meV_per_atom": 97, "magnetic_order": "none"}, "notes_on_the_results": {"notes": ["The remaining notes are on the crystal's structure and ground state.", "Another structure of this formula, one built by analogy with a form of YPt₂Sn, in space group P6_3/mmc, lies 81 meV per atom below the crystal."]}, "run_times": {"this_property": ["Our DFT code, r²SCAN single point with Bader charges (4 atoms, 14×14×14 k-mesh): 9 s on 4 vCPUs (AMD EPYC)."]}}